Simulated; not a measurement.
{"formula": "La2Si2O7", "space_group": "P1", "property": "point defect", "of": {"defect": "O vacancy", "site": ["O", "1a", 0.6385, 0.0407, 0.01]}, "method": {"name": "r²SCAN supercell at one k-point, searched from several starting structures in PBEsol, corrected for its size, and set against HSE06's band edges", "program": "VASP 6.6.1, with our DFT code for the band edges and the permittivity, and pydefect 0.10.1 for the correction", "known_error": "Seven anion vacancies' levels were 0.6 eV from measured ones on average; formation energies were 0.5 eV off for Schottky and Frenkel pairs, nearly all in halides, and a like calculation of neutral oxygen vacancies was 0.8 eV off."}, "notes": ["Charges from +2 to −2 were calculated, in a supercell of 66 atoms whose images lie 9.6 Å apart. There, at one mean-value k-point, away from Γ, VASP relaxed eleven defect structures with PBEsol, and then, with r²SCAN, the best at each charge that the defect held. A relaxation stops, often at its first step in the second functional, once it is predicted to gain under 4 meV more in the first or 8 meV in the second, and that gain is counted. One that runs out of steps may have up to 50 meV left. The size correction (after Kumagai and Oba) uses a static permittivity of 11.5 to 14.9 by axis. Of three sites it is on the one that is lowest at a charge of +2, by 0.43 and 1.79 eV in PBEsol. Its other charges were started only there, and on another site its levels may differ. Of the 14 sites that O has, only three were calculated.", "The remaining notes are on the crystal's structure and ground state.", "The gap in r²SCAN is typically 20 to 30% too narrow, by our tests."], "caution": "Some of these results are doubtful; see the notes after them.", "values": {"host_band_gap_eV": 6.16, "stable_charges": [2, 0, -1], "further_charges_may_be_stable": true, "transition_levels": [{"charges": "+2/0", "above_valence_band_eV": 3.52, "below_conduction_band_eV": 2.64}, {"charges": "0/-1", "above_valence_band_eV": null, "below_conduction_band_eV": null}], "formation_energy_with_fermi_level_at_valence_band_top_eV": {"+2": -5.62, "+1": -1.82, "0": 1.42, "-1": null}, "formation_energy_with_fermi_level_in_mid_gap_eV": 0.54, "growth_for_these_energies": {"favours_the_defect": "most", "chemical_potentials_from_elements_at_0_K_eV": {"O": -4.68}, "in_equilibrium_with": ["elemental Si", "solid La₂SiO₅ from the Materials Project"]}, "opposite_growth": {"chemical_potentials_from_elements_at_0_K_eV": {"O": -1.1}, "in_equilibrium_with": ["O₂ gas at 1000 K and 1 bar"], "adds_to_formation_energy_eV": 3.58}, "unpaired_electrons": {"+2": 0, "0": 0, "-1": 1}, "capture_of_a_carrier": {"charge_before": 0, "captures": "hole", "zero_phonon_line_eV": 3.24, "relaxation_energy_eV": 1.37, "mean_phonon_energy_meV": 69, "huang_rhys_factor": 20.0, "classical_barrier_to_nonradiative_capture_eV": 0.64, "emission_peak_if_radiative_eV": 1.87, "emission_width_at_300_K_eV": 0.77}}, "structure": {"cell": {"a": 6.768, "b": 6.952, "c": 6.988, "alpha": 63.68, "beta": 88.03, "gamma": 88.82}, "sites": [["La", "1a", 0, 0, 0], ["La", "1a", 0.0624, 0.5271, 0.481], ["La", "1a", 0.3081, 0.003, 0.4921], ["La", "1a", 0.5745, 0.4412, 0.8538], ["Si", "1a", 0.1111, 0.4818, 0.9661], ["Si", "1a", 0.4614, 0.8725, 0.0539], ["Si", "1a", 0.5766, 0.4371, 0.3561], ["Si", "1a", 0.8082, 0.0183, 0.497], ["O", "1a", 0.0267, 0.6077, 0.0987], ["O", "1a", 0.2397, 0.6227, 0.7421], ["O", "1a", 0.2565, 0.2794, 0.0967], ["O", "1a", 0.3138, 0.9631, 0.857], ["O", "1a", 0.3205, 0.8202, 0.2652], ["O", "1a", 0.3667, 0.3552, 0.4779], ["O", "1a", 0.5556, 0.6257, 0.107], ["O", "1a", 0.6385, 0.0407, 0.01], ["O", "1a", 0.6437, 0.8488, 0.6441], ["O", "1a", 0.6755, 0.2317, 0.3233], ["O", "1a", 0.7085, 0.5079, 0.4982], ["O", "1a", 0.9316, 0.3906, 0.874], ["O", "1a", 0.9541, 0.9165, 0.3747], ["O", "1a", 0.9636, 0.1155, 0.6073]], "relaxed_in": "r²SCAN", "starting_structure": "a guess, made by putting other elements into another crystal's structure, and relaxing or resizing it with learned potentials"}, "ground_state": {"method": "r²SCAN", "program": "our DFT code", "energy_above_hull_meV_per_atom": 18, "magnetic_order": "none"}, "notes_on_the_results": {"notes": ["Aligned by the mean electrostatic potential, HSE06's valence-band top lies 0.78 eV below r²SCAN's, and its conduction-band bottom 0.36 eV above r²SCAN's, whose gap is 5.02 eV with the supercell's settings. Unless it is said below, a deep level stays put while those edges move, so its depth changes by that edge's shift.", "The level (+2/0) takes more than one electron at once (negative U), and there the charge +1 lies 0.28 eV higher. It isn't clear whether one of its orbitals shifts with a band edge from r²SCAN to HSE06, which leaves its acceptor level (between 5.69 and 6.05 eV above the valence-band top) unsettled.", "At a charge of +2, one Si atom nearby moves 1.1 Å away from the site, and then has 4 O at 1.58 to 1.76 Å. At a charge of 0, its nearest Si (at first 1.62 Å away) moves about 0.2 Å inwards. At a charge of −1, with one unpaired electron and 70% of the atoms' spin on two La, its nearest Si (at first 1.62 Å away) moves about 0.2 Å inwards.", "At a charge of 0 the defect can capture a hole from the valence-band top, which frees 3.24 eV. The atoms then move, by 2.9 amu^½ Å in mass-weighted distance, and give 1.37 eV to phonons, so the emission peaks at 1.87 eV. Of that relaxation, 0.43 eV is the correction for the cell's size, mostly for the ions' polarisation beyond it. The motion and its forces are only those within the cell. By the forces that set off that motion, the phonons' mean energy is 69 meV, and so the Huang–Rhys factor is 20. That makes the band 0.72 eV wide at half its height in the cold, and 0.77 eV at 300 K. The two states' parabolas cross 0.64 eV up, which is the classical barrier to capture without light. Any error in HSE06's gap passes into these energies. This capture is at the level (+1/0), 3.24 eV above the valence-band top and 2.92 eV below the conduction-band bottom. That isn't among the levels above, since the state at a charge of +1 misses being stable by 0.28 eV where it comes nearest. In that state, with one unpaired electron and 60% of the atoms' spin on one Si and one O, its nearest Si (at first 1.62 Å away) moves about 0.05 Å outwards. Stiff modes rule the phonons' mean energy, so the Huang–Rhys factor is a lower bound. The hole is taken from its band's edge, though by this method it first traps itself in this crystal, by 1.00 eV, which would lower the zero-phonon line by as much. In our tests in GaN, this method's emission peaks were 0.15 to 0.9 eV too low.", "Much of the conduction-band bottom lies on La, whose 4f levels r²SCAN misplaces, so the defect's levels are less sure than usual.", "These numbers aren't settled, and are only for information. With the Fermi level at the valence-band top, the formation energy came out at 7.11 eV at a charge of −1. Counted from the valence-band top, the runs put the level (0/−1) at 5.69 eV.", "O₂ is taken as no richer than at 1000 K and 1 bar, and all else is at 0 K. With the Fermi level less than 2.81 eV above the valence-band top its energy is below zero, so it would form until it had pushed the Fermi level back.", "Only the nearest neighbours are listed, so longer bonds may be left out. HSE06 often makes so wide a gap too narrow, by a few tenths of an eV or, in the widest, by over 2 eV, so levels may lie further from one edge or both than is given, and one just inside the true gap may be missed. The edges' error also passes into the formation energies of charged states, and of those with a shallow or localised carrier.", "The remaining notes are on the crystal's structure and ground state.", "The crystal lies 18 meV per atom above another structure of this formula, in space group P4_1."]}, "run_times": {"this_property": ["Our DFT code, r²SCAN single point (22 atoms, 36 k-points): 34 s on 4 vCPUs (Intel Xeon).", "Our DFT code, HSE06 single point with band energies (22 atoms, 3×3×3 k-mesh, bands at 2 k-points): 97 s on 16 vCPUs (AMD EPYC).", "Our DFT code, r²SCAN single point with band energies (22 atoms, 72 k-points, bands at 4 k-points): 18 s on 16 vCPUs (Intel Xeon).", "Our DFT code, r²SCAN DFPT Γ-point phonons, permittivity and Born charges with their ground state (22 atoms, 36 k-points, further k-points of its own for the field's response): 75 s on 16 vCPUs (AMD EPYC).", "pydefect, finite-size charge corrections, 14 runs: 1 to 5 s each on 4 vCPUs, summing to 36 s.", "Its runs, timed or not, include those on the perfect crystal, and any on an element, but not those behind its hull of competing phases."]}}